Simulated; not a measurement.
{"formula": "AgCrO4", "space_group": "P2_1/c", "property": "altermagnetism and spin splitting", "method": {"name": "r²SCAN+rVV10", "program": "dft", "known_error": "Its classing of a given order agreed with a second analysis for all 137 antiferromagnets in our tests, so it is as sure as the calculated order and structure."}, "notes": ["These values belong to the calculated collinear order, which may well not be the real one, and another order would have others.", "The remaining notes are on the crystal's structure and ground state.", "Without a U, the gap in r²SCAN+rVV10 of a compound with moments on an open d shell can be several times too narrow.", "r²SCAN+rVV10 can choose the wrong magnetic order, or give one to a crystal that really has none."], "caution": "The crystal's structure or ground state is in some doubt; see the notes after the results.", "structure": {"cell": {"a": 5.48, "b": 8.19, "c": 8.55, "beta": 124.51}, "sites": [["Ag", "4e", 0.0814, -0.0203, 0.3371], ["Cr", "4e", 0.3762, 0.1945, 0.1444], ["O", "4e", 0.2117, 0.0687, 0.9679], ["O", "4e", 0.1853, 0.1259, 0.5861], ["O", "4e", 0.3944, 0.1149, 0.3293], ["O", "4e", 0.2927, 0.7307, 0.2964]], "relaxed_in": "r²SCAN+rVV10", "starting_structure": "a calculated one from the Alexandria database"}, "values": {"is_altermagnet": false, "largest_spin_moment_within_a_sphere_μB": 0.35}, "ground_state": {"method": "r²SCAN+rVV10", "program": "dft", "energy_above_hull_meV_per_atom": 66, "magnetic_order": "antiferromagnetic"}, "notes_on_the_results": {"notes": ["In the calculated order, spins are opposed in all of the Ag–Ag pairs at 3.39 Å and in all at 3.80 Å. The real crystal's pattern can be another.", "It isn't an altermagnet, since an inversion takes one spin's atoms to the other's, which makes the two spins' bands the same at every k-point. None of the orders that were searched is one.", "The remaining notes are on the crystal's structure and ground state.", "The crystal's relaxation moved far from the starting structure.", "The crystal's strongest bonds, judged by their lengths, formed layers before its relaxation, and now form a three-dimensional network.", "Another structure of this formula, one from the Materials Project in space group Cmcm, lies 6 meV per atom below the crystal."]}}